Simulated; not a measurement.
{"film": "amorphous In–Ga oxide (In:Ga = 1:2)", "defect": "one added H", "method": "Plane-wave PAW DFT in VASP 6.6.1, with the potentials In_d, Ga_d_GW, Zn, O and H, at 450 eV, in a periodic amorphous cell of about 72 metal atoms, made self-consistent at the one k-point (¼, ¼, ¼). Each run begins with a rough one in PBEsol, which in a charged cell gives a BRMIX warning, as it starts from neutral atoms. Every run is a single point at a structure that r²SCAN relaxed in our DFT code, in a cell that a learned potential had quenched. A defect's structure is a minimum from a search about one site. It needn't be the lowest there, nor its charge the stable one. The cell has one defect for about 100 O, and a uniform background cancels any charge. Its O are matched to the perfect film's by the least movement, which also names any vacant site, and a distance from the defect is from the nearest of that site and its H. r²SCAN and LAK are meta-GGAs, and HSE06 is a screened hybrid. A shift is a core electron's binding energy, as XPS sees it, less its element's mean in the perfect cell. An initial-state shift has no hole, and is that of the depth of r²SCAN's 1s level, for the metals too. A shift with the hole comes from the cost in total energy of taking an electron from one atom's O 1s, In 3d, Ga 2p or Zn 2p shell and out of the cell, while the valence electrons relax, without spin, and the atoms and the other core electrons are held. That cost less the 1s level's depth is set against its mean over eight O, or two atoms of that metal, drawn at random from the perfect cell, and the difference is added to the initial-state shift. A defect's cell is aligned with the perfect one on the levels of the half of the atoms that lie furthest from the defect. The atoms described are any hydroxyl's O, the nearest metal to any H on metal and, where electrons are trapped, the nearby metal or pair of metals whose spheres gain most s electrons in r²SCAN. Beside an H, those must also match the metals that hold the electrons in our DFT code. If that leaves no O or no metal, the most changed one is added, which is that within 4 Å whose 1s level the defect moves most, up or down. In, Ga and Zn count as bonded to O within 2.65, 2.35 and 2.5 Å, and to H within 2.45, 2.2 and 2.25, and H to O within 1.3.", "film's_making": "The film is modelled by 8 cubic, periodic and stoichiometric cells of 180 atoms, with no surface and no hydrogen of their own. A learned potential cooled each from a melt, at 10 K/ps from 1,900 to 700 K, at no pressure. r²SCAN relaxed the cells to zero pressure, though a cube keeps a shear stress of about 1 GPa, and aged them: it put a vacancy (neutral, and +2) or a proton at each O, or a hydride beside each metal atom, relaxed, undid that and relaxed again, and kept any form that was over 0.04 eV lower with no O–O or metal–metal bond. A wider search can still find lower ones. A sputtered or ALD film isn't made so, and its structure may differ.", "known_errors": "An initial-state shift can have the wrong sign beside a defect: in our first 450 or so defects, r²SCAN's hole added 0.4 to 1.0 eV at a hydroxyl, and took 0.3 to 1.0 eV from a metal with trapped electrons, 0.2 ± 0.1 from a hydride's metal and 0.1 ± 0.2 from an O beside a vacancy. Beside a charged defect that was alone, with no free carriers, the shifts would be roughly 0.2 eV higher for each positive charge and lower for each negative one, which can be 100% of them, and that isn't added. The few drawn atoms leave the zero of the shifts with a hole unsure by about 0.04 eV, or 8% of a shift of 0.5 eV. In five defects' cells, a cutoff of 600 eV or four k-points moved r²SCAN's shifts by at most 0.01 eV, or 2% of their mean size. Between gases, such shifts were within about 5% of those of PySCF with all electrons, though each metal had only two or three gases. No larger cell was tried, and no second code has repeated a film.", "lab_check": "Against hydroxyls' measured O 1s shifts in eight crystalline hydroxides and oxyhydroxides, r²SCAN's were 14% (0.16 eV) off on average, mostly too small, which passes our bar of 25%. LAK's and HSE06's were 12% off. In amorphous InGaZnO₄, ZnGa₂O₄ and ZnAl₂O₄, seven separations of O 1s from a metal's line, less the same in that metal's own oxide, were 92% (0.23 eV) off in r²SCAN, which misses that bar, though the sources themselves scatter by 0.1 to 0.3 eV. The shifts of metal–metal bonds in GaSe and InSe had the right sign and were 33% too small, but are too few for a test. No shift at a vacancy or a hydride was checked.", "series": "XPS shifts: added H atoms in amorphous In–Ga oxide (In:Ga = 1:2)", "cell": {"name": "cell 2, site 131", "atoms_with_no_defect": "In24 Ga48 O108", "side_Å": 13.1, "film's_density_g/cm³": 5.82}, "charge": "+1", "hydrogen_is": "a hydroxyl", "atoms_within_4_Å_of_the_defect_or_described_below,_by_their_numbers_in_this_cell,_xyz_in_Å": "H 180: 0.00 0.00 0.00; O 78: 0.60 -0.46 -0.62; O 93: -1.16 0.67 1.32; Ga 37: -1.30 -1.14 1.72; In 21: 2.40 0.65 -0.33; O 76: -2.01 0.37 -1.46; Ga 64: -2.18 1.46 0.04; In 3: -0.16 -2.43 -1.11; O 131: -1.82 -1.98 0.18; O 109: 1.52 1.93 1.25; Ga 24: -0.64 1.08 -2.50; O 179: 1.07 1.91 -1.79; O 170: 0.23 -1.72 2.57; O 86: 2.93 -0.78 1.32; O 143: -1.48 3.03 -0.58; O 77: 1.39 -3.16 0.28; Ga 36: 0.45 2.15 2.74; Ga 40: -3.03 -1.34 -1.42; O 80: -1.66 -2.00 -2.54; Ga 54: 1.87 -2.45 1.99; In 10: 0.48 3.70 -0.67; O 167: 1.29 -2.69 -2.57; O 81: -0.15 0.89 3.88", "atoms": [{"line": "O 1s of atom 78", "is": "a hydroxyl's O", "neighbours_(and_how_many_O_each_metal_has)": "In at 2.13 Å (6 O), In at 2.17 Å (6 O); H at 0.980 Å", "from_the_defect_Å": 0.98, "in_the_perfect_film": "Ga at 2.11 Å (5 O), In at 2.18 Å (6 O), In at 2.18 Å (6 O), In at 2.31 Å (5 O)", "moved_from_there_Å": 0.88, "initial-state_shift_in_r²SCAN_eV": 0.1, "of_which_the_change_from_the_perfect_film_eV": 0.48, "shift_with_the_hole_eV": {"r²SCAN": 0.61, "LAK": 0.76, "HSE06": 0.61}}, {"line": "Ga 2p of atom 54", "is": "the most changed metal within 4 Å", "neighbours": "O at 1.89, 1.91, 2.04, 2.05 and 2.09 Å; nearest metal Ga at 3.02 Å", "from_the_defect_Å": 3.66, "in_the_perfect_film": "O at 1.90, 1.91, 1.98, 2.00, 2.14 and 2.33 Å; nearest metal Ga at 2.99 Å", "moved_from_there_Å": 0.05, "initial-state_shift_in_r²SCAN_eV": 0.15, "of_which_the_change_from_the_perfect_film_eV": 0.24, "shift_with_the_hole_eV": {"r²SCAN": 0.1, "LAK": 0.13, "HSE06": 0.1}}], "other_atoms_within_4_Å": {"columns": "the atom (and its neighbours), its distance from the defect in Å, its initial-state shift in r²SCAN, and the change in that from the perfect film, in eV", "rows": ["O 93 (Ga2) 1.88 -0.32 -0.02", "Ga 37 (4 O) 2.44 -0.26 0.03", "In 21 (6 O) 2.50 0.44 -0.07", "O 76 (Ga3) 2.51 -0.24 0.16", "Ga 64 (4 O) 2.62 -0.38 0.05", "In 3 (6 O) 2.68 -0.42 0.17", "O 131 (In2Ga2) 2.70 0.03 -0.09", "O 109 (InGa2) 2.76 0.27 0.07", "Ga 24 (4 O, was 5 O) 2.80 0.19 0.18", "O 179 (In3Ga) 2.83 0.44 0.13", "O 170 (InGa2) 3.10 -0.18 0.10", "O 86 (In2Ga2) 3.31 0.32 0.12", "O 143 (InGa2) 3.42 -0.10 0.06", "O 77 (InGa2) 3.46 -0.32 0.08", "Ga 36 (4 O) 3.51 -0.02 0.06", "Ga 40 (6 O) 3.60 -0.38 0.02", "O 80 (InGa2) 3.63 -0.63 0.03", "In 10 (5 O) 3.79 0.54 0.10", "O 167 (In2Ga) 3.94 -0.10 0.08", "O 81 (In2Ga) 3.98 -0.20 0.12"]}, "initial-state_shifts_in_r²SCAN_of_the_cell's_107_O_other_than_a_hydroxyl's": {"mean_change_from_the_perfect_film_of_the_12_within_4_Å_eV": 0.07, "greatest_eV": {"here": 0.8, "at_the_same_sites_in_the_perfect_film": 0.82}, "number_over_+0.8_eV": {"here": 1, "at_the_same_sites_in_the_perfect_film": 1}}, "rough_addition_to_the_shifts_beside_the_defect_if_it_were_alone,_with_no_background_or_free_carriers,_as_a_point_charge_in_the_film's_calculated_static_permittivity_eV": 0.2, "mean_seconds_for_one_hole_on_16_vCPUs,_with_the_last_two_starting_from_r²SCAN's_orbitals": {"the start in PBEsol": 267, "r²SCAN": 385, "LAK": 487, "HSE06": 2800}, "run_times": ["r²SCAN ground state, with core levels and field gradients, in VASP, 2 runs (180 to 181 atoms): 566 to 780 s each on 16 vCPUs (AMD EPYC, Intel Xeon).", "single points with a core hole in r²SCAN, then LAK, then HSE06, in VASP, 2 runs (181 atoms): 3,547 to 4,333 s each on 16 vCPUs (Intel Xeon).", "LAK ground state, with core levels and field gradients, in VASP (181 atoms): 1,005 s on 16 vCPUs (AMD EPYC).", "HSE06 ground state, with core levels and field gradients, in VASP (181 atoms): 3,517 s on 16 vCPUs (AMD EPYC)."]}